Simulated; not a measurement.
{"formula": "SrCuAl", "space_group": "C2/m", "property": "plasma frequency and Fermi velocity", "method": {"name": "r²SCAN", "program": "The DFT code and BoltzTraP2 26.3.1", "known_error": "In our tests on 28 metals, its plasma frequencies missed the measured ones by 13% in the median and were mostly too high, most of all in the magnets Fe and FeSn, at 1.7 and 2.6 times the measured."}, "notes": ["BoltzTraP2 interpolated the bands from 1080 irreducible k-points. The sums over the Fermi surface are at 300 K, without spin–orbit coupling. The plasma frequency is Drude's, unscreened. All electrons are taken to have one mean free path λ, which isn't calculated. Correlations that make electrons heavier are left out."], "structure": {"cell": {"a": 12.241, "b": 4.325, "c": 5.682, "beta": 103.67}, "sites": [["Sr", "4i", 0.1105, 0, 0.3197], ["Cu", "4i", 0.206, 0, 0.886], ["Al", "4i", 0.3895, 0, 0.1748]], "relaxed_in": "r²SCAN", "starting_structure": "a calculated one from the Alexandria database"}, "values": {"plasma_frequency_eV": 3.68, "rms_fermi_velocity_1e5_m_per_s": 5.09, "resistivity_times_mean_free_path_1e-16_ohm_m2": 20.0, "lowest_plasma_frequency_eV": 2.71, "highest_plasma_frequency_eV": 4.27, "resistivity_times_mean_free_path_along_best_axis_1e-16_ohm_m2": 15.4, "resistivity_times_mean_free_path_along_worst_axis_1e-16_ohm_m2": 30.7}, "ground_state": {"method": "r²SCAN", "program": "dft", "energy_above_hull_meV_per_atom": 47, "magnetic_order": "none"}, "notes_on_the_results": {"notes": ["The plasma frequency is 4.27 eV along b, 3.88 at 5° from the normal to the bc plane and 2.71 at 5° from c, with a root mean square of 3.68. On their own k-mesh, these sums have 0.49 states per eV and atom at the Fermi level.", "The resistivity times λ is 15.4 × 10⁻¹⁶ Ω m² along b, 19.1 at 3° from the normal to the bc plane and 30.7 at 3° from c, with a harmonic mean of 20.0."]}, "run_times": {"this_property": ["r²SCAN single point with band energies (6 atoms, 315 k-points, bands at 146 k-points): 31 s on 4 vCPUs (Intel Xeon).", "r²SCAN single point with band energies, 4 runs (6 atoms, 315 k-points): from 5 s (bands at 320 k-points) to 10 s (bands at 1,080 k-points) on 16 vCPUs, summing to 30 s.", "BoltzTraP2, band interpolation and Boltzmann transport, 3 runs (6 atoms, 4 bands): from 5 s (146 irreducible k-points) to 8 s (1,080 irreducible k-points) on 4 vCPUs (AMD EPYC), summing to 18 s.", "Together these used 11 vCPU-minutes."]}}